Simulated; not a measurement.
{"formula": "NaCr2AmO8", "space_group": "I-4m2", "property": "magnetic ground state among collinear orders", "method": {"name": "r²SCAN", "program": "dft", "known_error": "On compounds of Ce, Yb and the actinides in our tests, it told rightly whether a magnet has a net moment or is an antiferromagnet in 29 of 41, and gave moments to 30 of 43 that have no magnetic order."}, "notes": ["The moments are spins alone, and a site's is that within a sphere whose radius is about 0.4 of its atom's shortest bond.", "A label such as Cr1 counts that element's sites, in the structure's order.", "The values with spin–orbit coupling rest on a further run, with no atom moved and the spins started along c. All the others leave it out.", "Nearly all the compounds of Am from which the hull is built are copies of like elements' compounds, so a missing competing phase is likelier than usual.", "A partly filled 5f shell has several states in r²SCAN, and a calculation can end in one that is up to 0.1 eV per atom above the lowest, with another gap and another ranking of the magnetic orders. In our tests against measurement, r²SCAN bound trivalent americium too weakly, by about 0.8 eV for each Am atom, and tetravalent by 0.4. So it can make americium divalent where it really isn't.", "The moments on americium are the spins alone, without the orbital moment. In trivalent americium, the usual kind, the orbital moment cancels the spin, so americium may really have no moment.", "r²SCAN puts the filled 5f levels of americium too high and the empty ones too low, so the real gap may be much wider than r²SCAN's, as it was by 1.5 to 2 eV in our tests of three dioxides.", "The ground state's two gaps alone don't show whether spin–orbit coupling has inverted the bands.", "With spin–orbit coupling a gap in r²SCAN is usually too narrow, unless the bands are inverted, so it needn't be nearer the real one than the gap without."], "caution": "Some of these results are doubtful; see the notes after them.", "values": {"magnetic_order": "ferromagnetic", "kind_of_order_is_decided_in_this_method": false, "net_moment_μB_per_formula_unit": 6.0, "magnetisation_T": 0.42, "site_moments_μB": {"Cr1": 0.1, "Cr2": 0.04, "Am": 5.38}, "with_spin_orbit": {"sizes_of_spin_moments_μB": {"Am": 5.17}, "net_spin_moment_μB_per_formula_unit": 5.82}, "without_it_on_the_same_k_points": {"sizes_of_spin_moments_μB": {"Am": 5.38}, "net_spin_moment_μB_per_formula_unit": 6.0}, "list_of_orders_from_another_structure_or_filling": [{"order": "spins opposed in half of the Am–Am pairs at 6.01 Å, none at 6.29 Å and all at 7.24 Å", "energy_meV_per_magnetic_atom": -147}, {"order": "spins opposed in half of the Am–Am pairs at 6.01 Å, all at 6.29 Å and half at 7.24 Å", "energy_meV_per_magnetic_atom": -119}, {"order": "spins opposed in all of the Am–Am pairs at 6.01 Å, none at 6.29 Å and none at 7.24 Å", "energy_meV_per_magnetic_atom": -83}, {"order": "parallel spins", "energy_meV_per_magnetic_atom": 0}]}, "structure": {"cell": {"a": 7.248, "c": 6.288}, "sites": [["Na", "2a", 0, 0, 0], ["Cr", "2b", 0, 0, 0.5], ["Cr", "2c", 0, 0.5, 0.25], ["Am", "2d", 0, 0.5, 0.75], ["O", "8i", 0.1827, 0, 0.3456], ["O", "8i", 0.3231, 0, 0.9133]], "relaxed_in": "r²SCAN", "starting_structure": "a guess, made by putting other elements into another crystal's structure, with its cell estimated from like compounds, by learned potentials and a fit to DFT's volumes"}, "ground_state": {"method": "r²SCAN", "program": "dft", "energy_above_hull_meV_per_atom": 0}, "notes_on_the_results": {"notes": ["Opposed spins lay about as low or lower in the rougher runs, and that order may not have been relaxed in the structure by which parallel spins then gained, so the kind of order isn't decided.", "By their coarse meshes of k-points, the list's energies can be several meV off.", "This is the lowest state found from 19 collinear starts. The list's distances and energies, per Am, are from rougher runs with fewer k-points, on the structure to which parallel spins first relaxed. With the two compared states relaxed and with the full k-points, the best other state lies 1.4 meV per Am higher. The list leaves out further states, from +14.7 up. In the list, the state at 0 is a metal.", "Parallel spins gain 150 meV per Am on leaving the crystal's symmetry, under which the electrons share a degenerate level's orbitals equally. That comes from filling some of those orbitals rather than others, together with the distortion, and mostly from the filling if the atoms hardly move.", "Spin–orbit coupling, which the search of orders leaves out, splits an f shell's levels by itself, so the real crystal may gain nothing by distorting.", "A distortion to a lower symmetry strains the crystal by up to 0.4% and shifts atoms by up to 0.02 Å, which is averaged out in the structure that is given.", "The list is from before parallel spins gained 150 meV per Am, so its differences hold much of that gain, and aren't couplings of the spins."]}}